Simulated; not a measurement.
{"formula": "MgSiAsP", "space_group": "Cc", "property": "vacancy", "of": {"defect": "Si vacancy", "ends_as": "As on Si's site beside a vacancy of As", "charge": 0}, "method": {"name": "r²SCAN supercell, relaxed in a fixed cell", "program": "dft", "known_error": "In 25 pure metals the vacancy's energy was 0.3 eV from the measured one on average and up to 1.1 eV off, and five vacancies other than O's in compounds with a gap were 0.2 to 1.1 eV too low; no alloy or metallic compound was checked, and of magnetic compounds only two oxides, whose O vacancies were 0.3 and 0.9 eV too high."}, "notes": ["It is in a supercell of 64 atoms that repeats every 11.6 Å.", "In the compound the chemical potential of Si is at most its element's, and wherever it is lower, the vacancy costs less by as much.", "Only the neutral defect was calculated, though in a crystal with a gap a charged one may cost less.", "The remaining notes are on the crystal's structure and ground state.", "The gap in r²SCAN is typically 20 to 30% too narrow, by our tests."], "caution": "Some of these results are doubtful; see the notes after them.", "structure": {"cell": {"a": 8.232, "b": 8.232, "c": 6.594, "beta": 127.78}, "sites": [["Mg", "4a", 0, 0.1317, 0], ["Si", "4a", 0.0118, 0.3802, 0.4996], ["As", "4a", 0.1519, 0.1429, 0.7494], ["P", "4a", 0.1127, 0.3969, 0.2502]], "relaxed_in": "r²SCAN", "starting_structure": "a calculated one from the Open Quantum Materials Database"}, "values": {"formation_energy_with_its_atom_put_in_its_element_eV": 2.81, "element_as": "Si (space group Fd-3m)", "change_of_net_moment_muB": 0.0}, "ground_state": {"method": "r²SCAN", "program": "dft", "energy_above_hull_meV_per_atom": 2, "magnetic_order": "none"}, "notes_on_the_results": {"notes": ["With no atom moved, it would take 5.25 eV in a run without spin, and perhaps far less with spin.", "Relaxing moves the nearest atoms: 2 P by 0.01 to 0.14 Å outwards; 2 As by 0.03 to 2.14 Å inwards. One As atom moves into the empty site and leaves its own, so the defect is an antisite beside a vacancy of As. The distances that shorten by 0.4 Å or more, to under 3.6 Å, are 2 As–P from 3.78 to 2.35 Å, 1 As–As from 3.78 to 2.47 Å and 1 Mg–Si from 3.93 to 3.05 Å.", "The crystal's gap in r²SCAN is 1.53 eV, and the vacancy leaves no level deep in it, and no free electrons or holes. Its filled levels lie up to about 0.2 eV above the valence band.", "A learned potential (PET-OMat) gave DFT its first guess. It also pushed the atoms around this vacancy to look for other minima, and the lowest that it reached in that way led DFT to the form that counts. Such a search can miss a still lower one. Six further starting structures for DFT had a new bond or two between the vacancy's anions. Those gave no clearly lower form. Also relaxed: the same site from a starting structure with bonded anions, 0.02 eV higher (its largest move is As's 2.19 Å and its shortest new contact is As–P at 2.36 Å); the same site from a starting structure with bonded anions, 0.77 eV higher (its largest move is Mg's 1.92 Å and its shortest new contact is As–P at 2.45 Å); the same site from the undistorted crystal, 1.34 eV higher (its largest move is As's 0.77 Å and its shortest new contact is As–P at 2.47 Å)."]}, "run_times": {"this_property": ["The learned potential PET-OMat, relaxations of a supercell with a vacancy (63 atoms, 1 defect position): 65 s on 16 vCPUs (Intel Xeon).", "r²SCAN relaxation in a fixed cell, 9 runs (9 k-points): from 49 s (64 atoms, 6 steps) to 3.5 min (63 atoms, 22 steps) on 16 vCPUs (AMD EPYC), summing to 21 min.", "r²SCAN single point, 19 runs (63 atoms): from 32 s (12 k-points) to 76 s (9 k-points, spin-polarised) on 16 vCPUs (AMD EPYC), summing to 19 min.", "r²SCAN single point, 2 runs (8 atoms): 8 s (72 k-points) and 12 s (96 k-points) on 4 vCPUs (AMD EPYC).", "Together these used 11 vCPU-hours.", "Its runs, timed or not, include those on the perfect crystal, but not any shared ones behind its element's energy."]}}